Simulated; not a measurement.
{"formula": "FeRh5", "space_group": "Cmmm", "property": "magnetic moments under pressure", "method": {"name": "r²SCAN, from cells of slightly less and more volume with the shape and atoms relaxed, at 0 K", "program": "dft", "known_error": "In our tests of r²SCAN on three strongly magnetic metals, the net moment's fall with pressure was within 12% of the measured one in two of them, but three times too small in YFe₂, and in 29 crystals whose d ln m/d ln V was 1 or more, another meta-GGA found no magnetic order in half, and typically differed by a factor of two in the rest."}, "notes": ["The remaining notes are on the crystal's structure and ground state.", "r²SCAN puts the magnetic metals Cr, Fe and Co too low in energy beside many of their compounds, so one that has been made can seem unstable, most of all where that element is among its competing phases.", "r²SCAN can give a metal moments that are too large, or that the real one lacks, and can choose the wrong order."], "structure": {"cell": {"a": 3.778, "b": 11.361, "c": 3.784}, "sites": [["Fe", "2a", 0, 0, 0], ["Rh", "2c", 0.5, 0, 0.5], ["Rh", "4i", 0, 0.335, 0], ["Rh", "4j", 0, 0.1652, 0.5]], "relaxed_in": "r²SCAN", "starting_structure": "a calculated one from the Open Quantum Materials Database"}, "values": {"log_moment_slope_with_log_volume": 0.62, "hydrostatic_bulk_modulus_GPa": 254}, "ground_state": {"method": "r²SCAN", "program": "dft", "energy_above_hull_meV_per_atom": 24, "magnetic_order": "antiferromagnetic"}, "notes_on_the_results": {"notes": ["With 2% less and more volume (steps of 0.02 in ln V), and the shape and atoms relaxed, in the same magnetic order, the pressure changes by +5.34 and −4.83 GPa, which is a bulk modulus of 254 GPa. Each 1% of volume changes a by 0.33%, b by 0.35% and c by 0.32%.", "The integral of the spin density's size, which is 0.67 μB per atom, changes by −1.27% when squeezed and by +1.20% when stretched, so d ln m/d ln V is 0.62."]}, "run_times": {"this_property": ["r²SCAN relaxation in a fixed cell, 6 runs (12 atoms, 540 k-points, spin-polarised): from 12 s (1 step) to 57 s (3 steps) on 16 vCPUs, summing to 3.4 min."]}}